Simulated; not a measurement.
{"formula": "Sc6Ru5Ag", "space_group": "Immm", "property": "electric field gradients and quadrupole couplings", "method": {"name": "r²SCAN", "program": "dft", "known_error": "In our tests on 74 crystals, 83 quadrupole couplings of various elements lay typically 10% from the measured ones, and within 25% four times in five, though small ones can be far off."}, "notes": ["The gradients are for atoms at rest. Vzz is the tensor's principal value of largest size. A coupling is the size of eQVzz/h, for the isotope's tabulated quadrupole moment Q (Stone, IAEA, INDC(NDS)-0833, 2021). A site's number counts its element's sites in the structure's order."], "caution": "Some of these results are doubtful; see the notes after them.", "values": {"sites": {"Sc1": {"Vzz_1e21_V_per_m2": 0.97, "asymmetry": 0.67, "Vzz_axis": "along a", "isotope": "45Sc", "quadrupole_coupling_size_MHz": 5.17, "highest_NQR_line_MHz": 1.06}, "Sc2": {"Vzz_1e21_V_per_m2": 0.9, "asymmetry": 0.04, "Vzz_axis": "along its bonds to Ag and Ru", "isotope": "45Sc", "quadrupole_coupling_size_MHz": 4.77, "highest_NQR_line_MHz": 1.02}, "Ru1": {"Vzz_1e21_V_per_m2": 7.72, "asymmetry": 0.3, "isotope": "101Ru", "quadrupole_coupling_size_MHz": 85.8, "highest_NQR_line_MHz": 25.3}, "Ru2": {"Vzz_1e21_V_per_m2": 0.86, "asymmetry": 0.74, "isotope": "101Ru", "quadrupole_coupling_size_MHz": 9.58, "highest_NQR_line_MHz": 2.65}, "Ru3": {"Vzz_1e21_V_per_m2": 3.03, "asymmetry": 0.89, "isotope": "101Ru", "quadrupole_coupling_size_MHz": 33.7, "highest_NQR_line_MHz": 9.08}, "Ag": {"Vzz_1e21_V_per_m2": 2.63, "asymmetry": 0.31}}}, "structure": {"cell": {"a": 4.56, "b": 6.484, "c": 13.59}, "sites": [["Sc", "4g", 0, 0.2352, 0], ["Sc", "8l", 0, 0.2577, 0.3282], ["Ru", "2b", 0, 0.5, 0.5], ["Ru", "4i", 0, 0, 0.1669], ["Ru", "4j", 0.5, 0, 0.3363], ["Ag", "2c", 0.5, 0.5, 0]], "relaxed_in": "r²SCAN", "starting_structure": "a calculated one from the Alexandria database"}, "ground_state": {"method": "r²SCAN", "program": "dft", "energy_above_hull_meV_per_atom": 0, "magnetic_order": "none"}, "notes_on_the_results": {"notes": ["At Sc1, a coarser mesh of k-points changes the gradient by 8%.", "At Sc2, a coarser mesh of k-points changes the gradient by 7%.", "At Ru1, Ru2, Ru3 and Ag, a coarser mesh of k-points may change the gradient by up to a quarter, or by 0.04 × 10²¹ V/m² where it is small.", "Where the asymmetry is near 1, Vzz's sign and axis say little."]}, "run_times": {"this_property": ["r²SCAN single point with electric field gradients, 2 runs (12 atoms): 10 s (480 k-points) and 15 s (960 k-points) on 16 vCPUs (AMD EPYC)."]}}